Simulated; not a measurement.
{"formula": "BaPd2Ag", "space_group": "R-3m", "property": "Bader charges", "method": {"name": "r²SCAN, with Bader's analysis of the density", "program": "our DFT code", "known_error": "In our tests on over 100 crystals, our DFT code's and VASP's mean charges of an element differed by 0.01 e in the median, and by about 0.3 e at most, in perchlorates, where our DFT code's match a calculation with all the electrons."}, "notes": ["A Bader charge is not an oxidation state: in a salt it's usually smaller, and in an alloy it also counts how the atoms share the space.", "Our own script averages the atoms' charges, and gives any maximum of the density on a bond between two like atoms of a non-metal or metalloid to those atoms.", "Electrons between the atoms, as in an electride, count as an atom's unless the density has a maximum there."], "values": {"mean_charges_e": {"Ba": 1.31, "Pd": -0.54, "Ag": -0.23}, "mean_basin_volumes_Å3": {"Ba": 28.6, "Pd": 23.6, "Ag": 23.8}}, "structure": {"cell": {"a": 4.671, "c": 15.827}, "sites": [["Ba", "3a", 0, 0, 0], ["Pd", "6c", 0, 0, 0.1892], ["Ag", "3b", 0, 0, 0.5]], "relaxed_in": "r²SCAN", "starting_structure": "a calculated one from the Alexandria database"}, "ground_state": {"method": "r²SCAN", "program": "our DFT code", "energy_above_hull_meV_per_atom": 87, "magnetic_order": "none"}, "run_times": {"this_property": ["Our DFT code, r²SCAN single point with Bader charges (4 atoms, 1,960 k-points): 31 s on 4 vCPUs (Intel Xeon)."]}}